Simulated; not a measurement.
{"formula": "Ba2Mn2As2O", "space_group": "C2/m", "property": "lattice thermal conductivity", "of": {"temperature_K": 600}, "method": {"name": "the phonons' Boltzmann equation with three-phonon, four-phonon and isotope scattering but none by spins, and wave-like tunnelling between branches, on forces from r²SCAN", "program": "The DFT code, phono3py 4.13 and FourPhonon 1.3, with our own scripts for the force constants", "known_error": "In our test of r²SCAN near 300 K on 44 crystals that are bonded in three dimensions, it lay typically 13% above single crystals' measured values and 50% above polycrystals', and one in ten was off by a factor of 2. None of those was a metal or a magnet, or held hydrogen."}, "notes": ["The crystal is taken as perfectly ordered, and any mixing of its elements on one kind of site, as in a solid solution, would usually lower the conductivity, and greatly if their masses differ widely.", "The conductivity is a mean over directions, for the perfect lattice as it is at 0 K, whether or not that survives to this temperature.", "The force constants were fitted to the forces in 206 randomly displaced supercells, with Born charges found by perturbation theory with PBEsol+U, on the crystal as relaxed in that, with a U of 3.9 eV on Mn.", "The forces are those of the antiferromagnetic state that was calculated, at 0 K. Heat that the spins carry is left out, and so is their scattering of phonons. That scattering would lower the lattice's part, above all where the spins are disordered. In our test at 300 K, MnF₂, MnO and MnTe, and NiO and Fe₂O₃ with a U, came out at 0.7 to 1.4 times their measured conductivities, but Cr₂O₃ at 3.4 times.", "The strongest bonds set the cubic forces' share, which says little of a loosely held atom.", "The carriers' medians are weighted by the heat that each mode carries, and that of the free path needn't be the product of the other two. These medians follow whichever modes still carry the heat, so more scattering can raise them.", "Branches are counted from the lowest at each wavevector.", "The phonons' mesh has 1,530 wavevectors, and a listed mode's share of the heat is that of all its equivalent wavevectors together. The modes nearest Γ also stand for the longer waves that the mesh misses, so their shares, and those of the lowest frequencies, depend on the mesh. The four-phonon rates are sampled at random, so the lifetime and share of a mode that is scattered mostly that way can be far off.", "Tunnelling between branches is in the conductivity, and is left out of the shares of the heat and of the medians.", "The grains' walls are taken to scatter every phonon. The values by axis within one grain have the bulk crystal's tunnelling.", "The heat capacity and the diffusivity too are the vibrations' alone.", "Wavevectors q are in the reciprocal axes of the conventional cell.", "The remaining notes are on the crystal's structure and ground state.", "r²SCAN can choose the wrong magnetic order, or give one to a crystal that really has none."], "caution": "The crystal's structure or ground state is in some doubt; see the notes after the results.", "structure": {"cell": {"a": 12.038, "b": 4.199, "c": 7.53, "beta": 121.79}, "sites": [["Ba", "4i", 0.4509, 0, 0.7035], ["Mn", "4i", 0.1865, 0, 0.0677], ["As", "4i", 0.1895, 0, 0.7304], ["O", "2a", 0, 0, 0]], "relaxed_in": "r²SCAN", "starting_structure": "a calculated one from the Materials Project"}, "values": {"conductivity_W_per_m_K": 1.6, "conductivity_by_axis_W_per_m_K": {"a": 1.9, "b": 1.7, "c": 1.4}, "principal_conductivities_W_per_m_K": [1.1, 1.7, 2.0], "isotopically_pure_conductivity_W_per_m_K": 1.6, "conductivity_in_100_nm_grains_W_per_m_K": 1.3, "conductivity_by_axis_within_one_100_nm_grain_W_per_m_K": {"a": 1.6, "b": 1.4, "c": 1.1}, "frequency_below_which_heat_is_carried_in_100_nm_grains_cm-1": {"50%": 53, "90%": 111}, "percent_of_heat_by_the_lowest_three_branches_in_100_nm_grains": 72, "lattice_thermal_diffusivity_mm2_per_s": 0.91, "isochoric_heat_capacity_MJ_per_m3_K": 1.76, "heat_carriers": {"median_free_path_nm": 16, "median_speed_km_per_s": 2.2, "median_lifetime_ps": 6.1, "percent_of_heat_capacity_that_carries_half_the_heat": 1.0}, "frequency_below_which_heat_is_carried_cm-1": {"50%": 45, "90%": 100}, "percent_of_heat_by_frequency_cm-1": {"0 to 20": 12, "20 to 40": 30, "40 to 60": 26, "60 to 80": 15, "80 to 100": 7, "100 to 120": 4, "120 to 140": 2, "over 140": 5}, "percent_of_heat_by_branch": {"1": 22, "2": 30, "3": 26, "4": 5, "5": 4, "6": 2, "7 to 21": 11}, "modes_that_carry_the_most_heat": [{"branch": 3, "at": "q = (1/5, 0, −1/9)", "equivalent_wavevectors": 2, "frequency_cm-1": 28, "speed_km_per_s": 4.6, "lifetime_ps": 26, "percent_of_heat": 2.4}, {"branch": 3, "at": "q = (0, 1/17, 0)", "equivalent_wavevectors": 2, "frequency_cm-1": 20, "speed_km_per_s": 4.2, "lifetime_ps": 36, "percent_of_heat": 2.3}, {"branch": 2, "at": "q = (0, 0, 1/9)", "equivalent_wavevectors": 2, "frequency_cm-1": 14, "speed_km_per_s": 2.5, "lifetime_ps": 83, "percent_of_heat": 2.2}, {"branch": 3, "at": "q = (1/5, 0, 0)", "equivalent_wavevectors": 2, "frequency_cm-1": 29, "speed_km_per_s": 4.4, "lifetime_ps": 23, "percent_of_heat": 2.1}, {"branch": 3, "at": "q = (1/5, 1/17, −1/9)", "equivalent_wavevectors": 4, "frequency_cm-1": 32, "speed_km_per_s": 4.2, "lifetime_ps": 15, "percent_of_heat": 1.9}, {"branch": 1, "at": "q = (0, 1/17, 1/9)", "equivalent_wavevectors": 4, "frequency_cm-1": 15, "speed_km_per_s": 2.0, "lifetime_ps": 62, "percent_of_heat": 1.8}, {"branch": 2, "at": "q = (1/5, 1/17, −1/9)", "equivalent_wavevectors": 4, "frequency_cm-1": 22, "speed_km_per_s": 2.9, "lifetime_ps": 26, "percent_of_heat": 1.6}, {"branch": 2, "at": "q = (0, 1/17, 1/9)", "equivalent_wavevectors": 4, "frequency_cm-1": 19, "speed_km_per_s": 2.7, "lifetime_ps": 31, "percent_of_heat": 1.6}], "heat_capacity_weighted_anharmonic_linewidth_percent_of_frequency": 3.9, "that_linewidth_without_four_phonon_scattering_percent": 2.1, "cubic_forces_at_classical_thermal_displacements_percent_of_harmonic": 28, "four_phonon_percent_of_heat_carrying_phonons_scattering": 20, "tunnelling_percent_of_conductivity": 9}, "ground_state": {"method": "r²SCAN", "program": "dft", "energy_above_hull_meV_per_atom": 0, "magnetic_order": "antiferromagnetic"}, "notes_on_the_results": {"notes": ["The direction of the lowest principal value lies 5° from the normal to a and b.", "The conductivity would be 38% higher without four-phonon scattering, and 1% lower in the relaxation-time approximation.", "Our own correction for the longest sound waves, which phono3py's mesh samples poorly, gives 10% of the conductivity.", "Tunnelling isn't calculated again for the mean values without four-phonon scattering, with one isotope of each element and in grains, but is held at 0.14 W/(m K).", "By the fitted force constants, the lowest optical mode at Γ is 61 cm⁻¹, moving the atoms mostly along b, with 100% of its kinetic energy on Ba; and the lowest mode of the waves that double the cell, at q = (0, 0, 1/2), is 41 cm⁻¹, moving the atoms mostly along b, with 63% of its kinetic energy on Ba, 18% on As and 17% on Mn.", "A separate calculation of its harmonic spectrum, by frozen waves, found no imaginary mode at its own wavevectors.", "The remaining notes are on the crystal's structure and ground state.", "Without a U, the gap in r²SCAN of a compound with moments on an open d shell can be several times too narrow."]}, "run_times": {"this_property": ["Drawing of randomly displaced supercells: 1 s on 4 vCPUs (Intel Xeon).", "r²SCAN single point, 168 runs (spin-polarised): from 9 s (28 atoms, 2×2×2 k-mesh) to 38 s (35 atoms, 12 k-points) on 16 vCPUs, summing to 51 min.", "r²SCAN single point, 42 runs (21 atoms, 12 k-points, spin-polarised): 28 to 44 s each on 4 vCPUs (AMD EPYC), summing to 24 min.", "PBEsol+U single point, 2 runs (7 atoms, spin-polarised): 10 s (60 k-points) and 20 s (240 k-points) on 4 vCPUs (AMD EPYC).", "PBEsol+U relaxation (7 atoms, 60 k-points, spin-polarised, 6 steps): 16 s on 4 vCPUs (AMD EPYC).", "PBEsol+U single point with band energies (7 atoms, 240 k-points, bands at 110 k-points, spin-polarised): 18 s on 16 vCPUs (AMD EPYC).", "PBEsol+U single point with band energies (7 atoms, 240 k-points, bands at 5 k-points, spin-polarised): 20 s on 4 vCPUs (AMD EPYC).", "PBEsol+U DFPT permittivity and Born charges with their ground state (7 atoms, 144 k-points, 192-point k-mesh for the field's response in a reduced basis, 960-point k-mesh for the sum of the electric susceptibility, spin-polarised): 3.3 min on 16 vCPUs (AMD EPYC).", "phono3py and FourPhonon, phonon Boltzmann transport with three-phonon scattering and randomly sampled four-phonon processes, after a fit of force constants to given forces (7 atoms, 1,530 three-phonon q-points): 5.2 min on 16 vCPUs (AMD EPYC).", "Together these used 18 vCPU-hours."]}}